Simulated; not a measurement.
{"formula": "BaMoO4", "space_group": "I4_1/a", "property": "an insulator's quasiparticle gap, as photoemission measures it", "method": {"name": "G₀W₀, starting from the crystal as relaxed in r²SCAN", "program": "dft", "settings": {"start": "HSE06"}, "as_run": ["G₀W₀ from HSE06, by the DFT code, on the structure that r²SCAN relaxed in the DFT code, with the screening's full dependence on frequency and without spin–orbit coupling or phonons."], "by_quantity": ["band gap, least direct gap: G₀W₀ from HSE06"], "in_general": "One step of many-body perturbation theory corrects a starting functional's band edges for screened exchange and correlation. Excitons, phonons and spin–orbit coupling, which usually lower absorption edges, are left out. Started from r²SCAN it averaged 0.1 eV above 24 simple solids' measured gaps, and started from HSE06 0.3, scattering by 0.2. From r²SCAN, shallow filled d levels left gaps too narrow, by 1.4 eV in CuCl and 0.5 in ZnO, probably partly because our basis is incomplete. The DFT code calculates the quasiparticle levels. Our own scripts extrapolate them in plane waves and k-points, interpolate the corrections onto the crystal's denser bands, and for heavy atoms may estimate spin–orbit coupling from its effect in r²SCAN."}, "notes": ["G₀W₀ from HSE06, by the DFT code, on the structure that r²SCAN relaxed in the DFT code, with the screening's full dependence on frequency and without spin–orbit coupling or phonons."], "structure": {"origin_choice": 2, "cell": {"a": 5.615, "c": 12.761}, "sites": [["Ba", "4a", 0, 0.25, 0.125], ["Mo", "4b", 0, 0.25, 0.625], ["O", "16f", 0.1209, 0.0177, 0.7025]], "relaxed_in": "r²SCAN", "starting_structure": "a measured one from the Crystallography Open Database"}, "values": {"band_gap_by_G₀W₀_from_HSE06_in_eV": 6.96, "least_direct_gap_by_G₀W₀_from_HSE06_in_eV": 6.96, "excess_of_the_least_direct_gap_over_the_band_gap_by_G₀W₀_from_HSE06_in_eV": 0}, "notes_on_the_results": {"notes": ["Band gap by G₀W₀: 6.96 eV, direct, at Γ. Other k-points, in another valley or along a flat band, lie so near an edge in energy that whether the gap is direct is too close to tell. Taken at face value, the valence band is 0.04 eV lower at a point near k = (0.25, 0, 0.5) than at Γ, and the conduction band is 0.02 eV higher at the zone-boundary point k = (0, 0, 1) than at Γ. Here k is in the reciprocal axes of the conventional cell.", "In HSE06, G₀W₀'s two edge states lie 5.59 eV apart. With bare exact exchange in place of HSE06's exchange and correlation they would lie 14.8 eV apart, so screening takes back 7.8 eV. The quasiparticles' weights Z are 0.78 at the top and 0.82 at the bottom.", "Convergence: 32 k-points, with the screening and the empty bands cut off at 100 eV, give an unconverged 6.86 eV. Extrapolating the mesh, from 16 and 32 points, changes that by −0.01 eV. Extrapolating the basis, by runs with harder PAW files and cutoffs of up to 260 eV on a coarser mesh, from r²SCAN, and by a remainder that is fitted to higher cutoffs in small cells, changes it by +0.11 eV. The numerical error is about ±0.06 eV, mostly from the basis.", "Spin–orbit coupling changes r²SCAN's gap by under 0.02 eV."], "on_the_method": {"caveats": ["The numerical error is about ±0.06 eV, mostly from the basis."], "uncertainty_of_the_calculation": {"band gap": "0.06 eV"}}}, "run_times": {"this_calculation": ["G₀W₀@HSE06 quasiparticle energies with their ground state (12 atoms, 16 k-points, 505 bands, 100 eV screening cutoff): 8.9 min on 4 vCPUs (Intel Xeon).", "G₀W₀@HSE06 quasiparticle energies with their ground state (12 atoms, 32 k-points, 505 bands, 100 eV screening cutoff): 5.3 min on 16 vCPUs (Intel Xeon).", "G₀W₀@r²SCAN quasiparticle energies with their ground state, 3 runs (12 atoms, 4 k-points): from 55 s (505 bands, 100 eV screening cutoff) to 8.8 min (1,016 bands, 165 eV screening cutoff) on 4 vCPUs (Intel Xeon), summing to 12 min.", "G₀W₀@r²SCAN quasiparticle energies with their ground state (12 atoms, 4 k-points, 1,963 bands, 260 eV screening cutoff): 4.9 min on 16 vCPUs (Intel Xeon).", "r²SCAN+SOC single point with band energies (12 atoms, 4×4×4 k-mesh, with a search for the band edges over many further k-points): 49 s on 16 vCPUs (Intel Xeon).", "Together these used 4.3 vCPU-hours."]}}